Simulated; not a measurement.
{"material": "amorphous B₄₂Si₃₀N₂₁H₇ at 2.657 g/cm³", "nominal_atomic_percent": {"B": 42.0, "H": 7.0, "N": 21.0, "Si": 30.0}, "how_its_cells_were_made": "Learned potentials (NEPs) cooled 6 melts of about 105 atoms (starting temperature 3200 to 3400 K) at 6.9 to 29 K/ps, at the stated density. Of several coolings of each, the amorphous one of lowest energy was annealed by the learned potential PET-MAD. The amorphous ones were 6 from NEP89. VASP, in r²SCAN+rVV10 without spin, then relaxed each glass's atoms at 0 K. Springs hindered gas molecules from forming while it was hot. The density is an input. So fast a quench leaves far more dangling bonds than a real film has, and the composition may really crystallise or unmix.", "cell": "Number 6 of 6. One cell's values scatter about the glass's.", "atoms_in_the_cell": {"B": 44, "H": 8, "N": 22, "Si": 32}, "structure": {"method": "A learned potential's quench, last relaxed in r²SCAN+rVV10 by our DFT code.", "cubic_cell_side_angstrom": 10.185, "positions_angstrom": {"B": [[8.45, 6.59, 7.32], [1.79, 1.46, 6.46], [1.9, 3.14, 1.11], [6.39, 3.02, 9.81], [2.28, 6.51, 9.94], [8.84, 1.83, 5.05], [9.43, 2.7, 2.34], [3.77, 4.97, 8.85], [6.08, 4.43, 0.48], [2.97, 7.47, 1.14], [9.5, 9.9, 2.83], [0.15, 0.23, 9.64], [2.51, 4.46, 2.13], [9.15, 3.52, 5.17], [7.31, 5.46, 0.99], [10.01, 6.16, 0.94], [3.4, 1.43, 5.79], [1.75, 4.73, 6.22], [5.0, 4.01, 9.51], [7.51, 3.0, 5.21], [4.67, 1.33, 2.39], [5.06, 0.1, 8.8], [1.86, 4.88, 3.67], [8.98, 1.3, 3.28], [6.84, 3.27, 3.61], [2.2, 7.01, 4.66], [7.41, 1.68, 4.09], [4.74, 6.56, 4.95], [7.92, 4.47, 4.33], [7.7, 2.19, 2.46], [3.62, 8.85, 5.63], [6.01, 6.81, 7.27], [4.24, 0.07, 5.11], [7.25, 7.74, 9.21], [4.93, 10.1, 3.42], [4.57, 6.82, 1.12], [9.77, 8.09, 8.84], [0.99, 3.14, 9.71], [3.11, 5.82, 1.23], [0.61, 6.87, 6.88], [7.64, 2.57, 8.69], [4.58, 5.24, 0.39], [10.02, 2.54, 3.98], [9.61, 4.21, 3.62]], "H": [[1.45, 7.35, 9.89], [3.8, 8.0, 3.78], [2.8, 4.29, 8.83], [3.92, 4.06, 2.51], [2.52, 6.01, 3.89], [1.1, 9.84, 5.43], [2.43, 4.38, 7.13], [4.38, 5.51, 4.46]], "N": [[5.98, 7.09, 4.38], [8.52, 7.25, 8.64], [0.58, 8.01, 7.78], [1.86, 6.36, 6.13], [9.71, 7.21, 1.82], [1.23, 7.87, 3.99], [1.62, 0.17, 8.99], [9.89, 8.99, 9.94], [2.27, 4.06, 4.91], [3.32, 6.46, 8.76], [7.24, 6.5, 6.63], [3.6, 7.63, 4.72], [6.0, 7.41, 8.58], [9.66, 6.07, 6.79], [2.33, 8.77, 1.45], [4.12, 9.27, 9.47], [3.05, 8.6, 6.92], [0.41, 5.29, 3.64], [4.78, 6.34, 6.56], [0.89, 0.13, 6.32], [7.29, 8.44, 0.34], [8.7, 7.35, 4.41]], "Si": [[3.9, 3.37, 5.34], [4.3, 2.04, 9.1], [8.56, 9.09, 4.45], [5.3, 0.8, 6.89], [3.24, 1.7, 1.09], [3.03, 0.77, 3.62], [4.52, 7.61, 9.55], [1.27, 4.93, 0.39], [8.72, 5.63, 9.78], [4.91, 3.1, 3.31], [10.06, 4.34, 6.67], [8.63, 0.82, 8.55], [8.03, 4.22, 2.28], [0.31, 1.8, 0.88], [4.86, 4.45, 7.13], [1.65, 9.34, 7.56], [1.61, 2.4, 4.74], [6.42, 0.16, 4.79], [10.08, 6.9, 3.5], [6.36, 1.59, 1.16], [9.04, 8.74, 1.25], [6.85, 10.16, 9.77], [7.43, 6.31, 4.88], [1.38, 9.26, 2.9], [6.04, 8.46, 3.31], [2.76, 9.88, 0.18], [2.02, 2.0, 8.36], [3.19, 6.9, 7.12], [9.2, 0.3, 6.29], [6.51, 7.23, 1.5], [9.37, 3.65, 8.8], [6.62, 2.89, 7.0]]}}, "density": {"method": "It's an input.", "g_per_cm3": 2.66}, "pressure": {"method": "The static pressure at that density, in r²SCAN+rVV10 by our DFT code.", "known_error": "It was within 1.5 GPa of VASP's in 19 films. It depends on the quench, and isn't a prediction of a deposited film's stress.", "gpa": 5.0}, "thermal_conductivity": {"method": "Calculated by the harmonic theory of Allen and Feldman, in r²SCAN+rVV10 without spin, by our plane-wave PAW DFT code. That relaxed the cell's atoms again at its volume, to 0.003 eV/Å, and found its force constants by perturbation theory, at 500 eV and the k-point (¼, ¼, ¼). They were interpolated to 4×4×4 wavevectors. The long-ranged forces of the Born charges are left out in this cell, where the filled and empty levels at that k-point, which may be a defect's, lie within 0.5 eV, and the levels there are smeared by 0.05 eV. A mode's diffusivity sums its couplings to the others by the heat flux, and we gave that sum's delta function a Gaussian's standard deviation of 1.8 meV, which is four spacings of the lower half of the modes. The modes have Bose–Einstein statistics, and the structure is frozen at every temperature. Anharmonicity, the long free paths of sound waves, any electrons' heat and a film's interfaces are left out.", "known_error": "It failed its check, and can read far too low. For 17 films of silicon nitride, silicon and carbon at room temperature, it gave a median 0.7 of the measured value, and 0.4 to 1.0 for eight in ten. It told them apart no better than one constant does. Hydrogenated silicon came out at a third of the measured value, and a bulk diamond-like carbon at under a tenth. Three carbon films read 0.8 to 1.5 at room temperature, and 0.4 to 0.9 at 100 K.", "cautions": ["Some of these results are doubtful; see the notes after them."], "at_300_k_w_per_m_k": 1.08, "along_x_y_and_z_at_300_k_w_per_m_k": [1.16, 1.07, 1.01], "by_temperature_w_per_m_k": {"100 K": 0.463, "150 K": 0.707, "200 K": 0.878, "250 K": 0.997, "300 K": 1.08, "400 K": 1.19, "500 K": 1.25, "600 K": 1.28}, "notes_on_the_results": {"cautions": ["In this cell, halving or doubling the Gaussian changes the value at 300 K by 11%.", "In this cell, halving or doubling the Gaussian changes the value at 100 K by 24%."]}}, "run_times": ["r²SCAN+rVV10 relaxation, perturbation theory and Allen–Feldman sums in our DFT code (106 atoms): 488 s on 16 vCPUs (AMD EPYC)."]}